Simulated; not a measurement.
{"formula": "Y6S5", "space_group": "C2/m", "property": "surface energy and work function", "of": {"face": "(0 0 1)", "termination": "half a plane of S, with 3 Y at 1.59 Å beneath it as cut"}, "method": {"name": "r²SCAN on a slab", "program": "dft", "known_error": "In our r²SCAN tests, work functions were 0.2 eV too low on average and up to 0.7 (37 faces of 16 crystals), and five elements' mean surface energies within 21% of measurement; compounds' are untested."}, "notes": ["The surface stress is rough: in our test on one face of a metal, it went from 0.8 to 1.9 N/m with the mesh and the thickness.", "The cut leaves half of one plane on each side, and a face that ends in a whole plane can have very different values.", "The cut breaks 15.3 Y–S (2.74 to 2.75 Å) bonds per nm², for the two new faces together.", "The slab is bare and stoichiometric. A learned potential (PET-OMat) chose its cut and starting positions, from which r²SCAN relaxed it. A reconstruction may have been missed, and no other thickness was tried."], "values": {"surface_energy_J_per_m2": 1.19, "work_function_eV": 4.19, "tensile_surface_stress_averaged_over_directions_N_per_m": 1.0, "outer_atoms_move_out_from_slab_middle_A": {"S": -0.04}}, "structure": {"cell": {"a": 6.728, "b": 11.633, "c": 6.728, "beta": 109.52}, "sites": [["Y", "4i", 0.2487, 0, 0.7541], ["Y", "8j", 0.2496, 0.1679, 0.2501], ["S", "2a", 0, 0, 0], ["S", "4g", 0, 0.3315, 0], ["S", "4h", 0, 0.1657, 0.5]], "relaxed_in": "r²SCAN", "starting_structure": "a calculated one from the Alexandria database", "slab": {"atoms": 44, "thickness_A": 12.7, "surface_cell": {"a": 6.73, "b": 11.63, "gamma": 90.0}}}, "ground_state": {"method": "r²SCAN", "program": "dft", "energy_above_hull_meV_per_atom": 0, "magnetic_order": "none"}, "notes_on_the_results": {"notes": ["Another cut of this face gives 1.2 J/m², as the mean of its two sides."]}, "run_times": {"this_property": ["The learned potential PET-OMat, first guess at the structure, which DFT may not use (11 atoms): 11 s on 4 vCPUs (AMD EPYC).", "The learned potential PET-OMat, screening and relaxations of candidate slabs, 3 runs (at most 112 atoms): from 30 s (1 face) to 3.0 min (17 faces) on 16 vCPUs (AMD EPYC), summing to 4.3 min.", "r²SCAN relaxation in a fixed cell, 4 runs (cell with vacuum): from 38 s (44 atoms, 20 k-points, 5 steps) to 53 s (44 atoms, 24 k-points, 6 steps) on 16 vCPUs, summing to 3.0 min.", "r²SCAN single point, 8 runs: from 14 s (11 atoms, 891 k-points) to 78 s (44 atoms, 35 k-points, cell with vacuum) on 16 vCPUs, summing to 5.3 min.", "Together these used 3.4 vCPU-hours.", "These runs were for 4 cuts of its faces together."]}}